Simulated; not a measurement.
{"formula": "Sc3Cu3GeSi2", "space_group": "P-62m", "property": "electric field gradients and quadrupole couplings", "method": {"name": "r²SCAN", "program": "dft", "known_error": "In our tests on 74 crystals, 83 quadrupole couplings of various elements lay typically 10% from the measured ones, and within 25% four times in five, though small ones can be far off."}, "notes": ["The gradients are for atoms at rest. Vzz is the tensor's principal value of largest size. A coupling is the size of eQVzz/h, for the isotope's tabulated quadrupole moment Q (Stone, IAEA, INDC(NDS)-0833, 2021)."], "caution": "Some of these results are doubtful; see the notes after them.", "values": {"sites": {"Sc": {"Vzz_1e21_V_per_m2": 2.09, "asymmetry": 0.76, "isotope": "45Sc", "quadrupole_coupling_size_MHz": 11.1, "highest_NQR_line_MHz": 2.23}, "Cu": {"Vzz_1e21_V_per_m2": -1.0, "asymmetry": 0.01, "Vzz_axis": "at right angles to c", "isotope": "63Cu", "quadrupole_coupling_size_MHz": 5.33, "highest_NQR_line_MHz": 2.67}, "Ge": {"Vzz_1e21_V_per_m2": 0.88, "asymmetry": 0.0, "isotope": "73Ge", "quadrupole_coupling_size_MHz": 4.17, "highest_NQR_line_MHz": 0.696}, "Si": {"Vzz_1e21_V_per_m2": -2.12, "asymmetry": 0.0}}}, "structure": {"cell": {"a": 6.414, "c": 3.964}, "sites": [["Sc", "3f", 0.4312, 0, 0], ["Cu", "3g", 0.7502, 0, 0.5], ["Ge", "1a", 0, 0, 0], ["Si", "2d", "1/3", "2/3", 0.5]], "relaxed_in": "r²SCAN", "starting_structure": "a calculated one from the Open Quantum Materials Database"}, "ground_state": {"method": "r²SCAN", "program": "dft", "energy_above_hull_meV_per_atom": 11, "magnetic_order": "none"}, "notes_on_the_results": {"notes": ["Among the atoms of Cu, Vzz lies along 3 different directions.", "By Löwdin's projections, Cu's d orbitals hold 9.70 electrons, and dxy + dx²−y² − (dxz + dyz)/2 − dz² is 0.00, with z along the axis of Vzz. These counts move charge from anions to cations, so they compare only between sites with like neighbours, and to about 0.03 electron. A positive imbalance makes Vzz more positive, but uneven p orbitals, which aren't counted, often outweigh it.", "At Sc, Ge and Si, a coarser mesh of k-points may change the gradient by up to a quarter, or by 0.04 × 10²¹ V/m² where it is small."]}, "run_times": {"this_property": ["r²SCAN single point with electric field gradients (9 atoms, 3,549 k-points): 23 s on 16 vCPUs (AMD EPYC).", "r²SCAN single point with electric field gradients (9 atoms, 1,600 k-points): 52 s on 4 vCPUs (AMD EPYC).", "r²SCAN single point (9 atoms, 832 k-points): 29 s on 4 vCPUs (AMD EPYC).", "Together these used 12 vCPU-minutes."]}}